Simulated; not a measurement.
{"formula": "K3Li2VF8", "space_group": "P-3m1", "property": "refractive index and optical absorption", "method": {"name": "r²SCAN+U by independent particles, moved to HSE06's gap, without excitons, local fields, phonons or spin–orbit coupling", "program": "dft", "known_error": "We have no test on magnets, and in our tests on 54 other crystals with direct gaps over 1.2 eV, it missed the refractive index measured below the gap by 3% on average."}, "notes": ["In a magnet one shift for all transitions is crude, and those within an ion's own shell, which colour many such crystals, are missing.", "The onsets share the error of HSE06's gap. In our tests on 44 magnetic insulators of 3d metals, HSE06 missed the measured gap, mostly an edge of absorption, by 0.7 eV on average, and was usually too wide.", "The remaining notes are on the crystal's structure and ground state.", "In our tests on five chlorides and bromides, the gap in r²SCAN with a U was up to 1.5 eV too narrow. We have tested no fluoride, whose gap may be several eV too narrow.", "r²SCAN+U can choose the wrong magnetic order, or give one to a crystal that really has none."], "caution": "Some of these results are doubtful; see the notes after them.", "structure": {"cell": {"a": 5.605, "c": 7.405}, "sites": [["K", "1a", 0, 0, 0], ["K", "2d", "1/3", "2/3", 0.3355], ["Li", "2d", "1/3", "2/3", 0.7782], ["V", "1b", 0, 0, 0.5], ["F", "2d", "1/3", "2/3", 0.0097], ["F", "6i", 0.1619, 0.8381, 0.6536]], "relaxed_in": "r²SCAN+U (U = 1 eV on V)", "starting_structure": "a calculated one from the Alexandria database"}, "values": {"refractive_index_at_long_wavelengths": 1.42, "electronic_permittivity": 2.0, "refractive_index_at_589_nm": 1.42, "birefringence_at_long_wavelengths": 0.003, "birefringence_at_589_nm": 0.003, "abbe_number": 84, "onset_of_direct_absorption_at_1_per_μm_eV": 5.71, "onset_above_band_gap_eV": 2.09, "onset_of_direct_absorption_at_10_per_μm_eV": 7.8, "direct_absorption_at_589_nm_per_μm": 0, "efficiency_of_an_ideal_solar_cell_0.5_μm_thick_by_direct_absorption_percent": 0.1}, "ground_state": {"method": "r²SCAN+U", "program": "dft", "energy_above_hull_meV_per_atom": 71, "magnetic_order": "ferromagnetic", "kind_of_order_is_decided_in_this_method": false}, "notes_on_the_results": {"notes": ["Every transition is moved up by 1.84 eV, which makes the least direct gap 3.70 eV, as in HSE06. The band gap in HSE06 is 3.62 eV, and without phonons nothing is absorbed between the two.", "The transition across r²SCAN+U's least direct gap, at L, is forbidden or nearly so: its Kane energy 2|p|²/m is under 0.01 eV. No transition at that point up to 3.0 eV higher has a mean Kane energy of 1 eV.", "Direct absorption that is under 1 per μm, but can still matter in a thick piece, begins at the least direct gap of 3.70 eV.", "Some polarisation reaches 1 per μm at 3.77 eV, but from 3.81 to 5.56 eV none does, and only at 5.72 eV do they all. By axis, it is first reached at 3.77 eV across c and 5.57 eV along c. In between, the strongest absorption falls back to 0.00 per μm, at 3.96 eV.", "Up to 11 eV, the mean ε₂, smoothed by 0.1 eV, has peaks of 0.68 at 7.9 eV, 0.75 at 9.1 eV and 1.6 at 10.3 eV.", "A weaker band lies below the main absorption, and the onset at 1 per μm may be either's.", "The remaining notes are on the crystal's structure and ground state.", "The magnetic order is undecided, since the lowest states are too close to rank with confidence.", "The gap depends on the order: in r²SCAN+U and on the same k-points, another state, with opposed spins and no net moment, has a gap that is 0.07 eV wider."]}, "run_times": {"this_property": ["HSE06 single point with band energies (14 atoms, 36 k-points, bands at 3 k-points, spin-polarised): 21 s on 16 vCPUs (Intel Xeon).", "r²SCAN+U single point with independent-particle optics (14 atoms, 288 k-points, 101 bands, k·p interpolation between the k-points, spin-polarised): 28 s on 16 vCPUs (Intel Xeon).", "r²SCAN+U single point with independent-particle optics (14 atoms, 288 k-points, 1 k-point for the optics, 26 empty bands, spin-polarised): 22 s on 16 vCPUs (Intel Xeon).", "Together these used 19 vCPU-minutes."]}}